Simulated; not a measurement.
{"property": "hyperfine couplings of a paramagnetic defect, as ESR and ENDOR would see them", "host": "monoclinic HfO₂", "formula": "HfO2", "defect": "C on a site of O next to Ca on a site of Hf", "symbol": "C_O–Ca_Hf", "charge": -1, "spin_S": "1/2", "lies_on": "site 2 of O's 2 kinds (3 Hf at a mean 2.08 Å in the crystal)", "method": "Every coupling is calculated by DFT, and not measured, in the plane-wave PAW program VASP 6.6.1 (a patched build), with the tensors as in Szász, Hornos, Marsman and Gali (Phys. Rev. B 88, 075202). Each is under its method's name: the screened hybrid HSE06; DD-PBE0, an unscreened hybrid with a share of 1/ε∞ = 0.22 of exact exchange (with ε∞ from r²SCAN in our DFT code); the meta-GGA r²SCAN; or the GGA PBEsol. With less exact exchange a trapped carrier tends to spread further. The cell has 144 sites, on r²SCAN's lattice from our DFT code, with the Γ point alone, a cutoff of 400 eV and the PAW files C, Ca_sv_GW, Hf_sv and O. The starting structure and the spin came from an earlier search over sites, shapes and spins, in r²SCAN and HSE06 in our DFT code. HSE06 relaxed it at that spin, aiming at forces under 0.05 eV/Å. Each method was then made self-consistent at that one structure and spin, from HSE06's orbitals. The contact term includes VASP's perturbative term for the core's polarisation at C and O, which VASP finds with a GGA's potential in every method. It leaves out the frozen core's polarisation at Ca and Hf. No quadrupole coupling is given for Hf, as the field gradient there depends too much on the PAW file or on spin–orbit coupling. The calculation is scalar-relativistic, with no spin–orbit coupling, and so has no g shift and no orbital term. It has no vibrations either. Nuclear spins, moments and abundances are from EasySpin's table, after Stone (IAEA INDC(NDS)-0658 and 0650).", "lab_check": "For nuclei other than transition-metal guests' own, the method passed its check against 73 measured couplings of 45 centres: HSE06's median error in a coupling's size was 7%, with 65 within 30%. DD-PBE0's was 7%, r²SCAN's 10% and PBEsol's 19%. HSE06's median error in 16 measured quadrupole couplings' sizes was 8%, and 58 of 71 centres had the point group of their source's model. Signs weren't checked, and many of the measured values were read from abstracts or from others' tables. Another 8 measured centres have no finished calculation.", "known_error": "In tests in HSE06 on a few centres, the largest coupling of the atom with the most spin changed by up to 7% in a cell twice as large (5 centres, in SiC, AlN, Si₃N₄ and HfO₂), by up to 3% with a higher cutoff and finer grids (9 centres), and by under 1% when relaxed further (10). In the first two of those tests, weaker couplings changed by up to 11% and 6%. All of those were at the Γ point. For five more centres in smaller cells of InGaZnO₄, In₂O₃ and ZnO, three of them at a mean-value point, the higher cutoff and finer grids changed none by over 4%. In narrower gaps the spin reaches further, and the errors are larger: for Se⁺ in Si, in PBEsol, 512 sites on a mesh changed the nearest Si's coupling by about 20%, and a weaker one by over a factor of two. Each PAW file was tested on a few small radicals or free ions, against all-electron X2C in PySCF in the same functional, with the coupling's operator by our own code. Each isotope below has VASP's error in a for the worst test with s-like spin, and for the worst with pure p or d spin, whose a comes from polarisation alone, where there was such a test. Those errors are percentages of the all-electron HSE06 value, and a positive one lies on the side away from zero. With p or d spin, much of r²SCAN's and PBEsol's difference from HSE06 in a is this error in the core's treatment, so b and the atoms' spins compare the functionals more fairly. The field gradients weren't tested in that way. Quadrupole couplings of B, Zn, Ga, Ge and In may be somewhat off. Searching 61 defects again, with three times the random moves, found a lower state at 7 of their 183 stable charges (4%).", "definitions": "Couplings are for H = S·A·I, with the state's whole spin S, and include the sign of the isotope's magnetic moment. The isotropic part a is the contact term. The axial part b is half of the dipolar principal value of largest size, so an axial tensor has a + 2b along its axis and a − b across it. At g = 2, 28.0 MHz splits a line by 1 mT. Vzz is the electric field gradient's principal value of largest size, and η is |Vxx − Vyy|/|Vzz|. In the methods other than HSE06, b and Vzz are from the principal values whose axes lie nearest to HSE06's. An atom's spin is the net spin, in electrons, of all the space that is nearer to it than to any other atom, so a vacancy's is shared among its neighbours. The parts by angular momentum are those within its PAW sphere, which misses much of a diffuse orbital and can take in some of a neighbour's. Places are in Å from the defect's middle. They and the axes are in the Cartesian frame of the primitive cell below. A small v is a vacancy.", "structure_in_HSE06": {"in_words": "One Ca lies on a 7-fold site of Hf, with 6 O at 2.20 to 2.41 Å. One C lies 0.89 Å from a 3-fold site of O, with 1 O at 1.47 Å and 2 Hf at 2.14 to 2.22 Å. Those two atoms are 2.93 Å apart.", "atoms_as_element_x_y_z_spin": ["Ca -0.36 0.34 -1.38 0.00", "C 0.36 -0.34 1.38 0.72", "O 0.20 -0.90 2.72 0.07", "Hf -0.96 -2.00 1.16 0.02", "O 1.54 1.37 -0.98 0.00", "O 0.84 -1.36 -2.10 0.00", "Hf 2.20 0.78 0.85 0.01", "O -1.08 1.85 -2.91 0.00", "O -1.53 1.93 -0.15 0.01", "O -2.02 -0.94 -0.33 0.01", "O -1.56 -0.83 -3.11 0.00", "O 2.88 -0.77 2.20 0.01", "O 0.90 -2.99 1.49 0.03", "O 1.00 2.34 1.48 0.03", "O -2.36 -0.78 2.28 0.02"]}, "spin_on_all_atoms_by_element": {"HSE06": {"C": 0.72, "Ca": 0.0, "Hf": 0.07, "O": 0.21}, "DD-PBE0": {"C": 0.71, "Ca": 0.0, "Hf": 0.07, "O": 0.21}, "r²SCAN": {"C": 0.71, "Ca": 0.0, "Hf": 0.07, "O": 0.22}, "PBEsol": {"C": 0.66, "Ca": 0.0, "Hf": 0.1, "O": 0.24}}, "isotopes": {"¹³C": {"I": "1/2", "γ/2π_MHz/T": 10.708, "natural_abundance_percent": 1.07, "tests_on_radicals": {"with s-like spin": {"all_electron_a_in_HSE06_MHz": 288, "VASP's_error_percent": {"HSE06": 1, "r²SCAN": 9, "PBEsol": 5}}, "with pure p spin": {"all_electron_a_in_HSE06_MHz": 83.2, "VASP's_error_percent": {"HSE06": 5, "r²SCAN": 40, "PBEsol": 19}}, "VASP's_error_in_b_in_HSE06_percent": 3}}, "⁴³Ca": {"I": "7/2", "γ/2π_MHz/T": -2.869, "Q_barn": -0.0408, "natural_abundance_percent": 0.135, "tests_on_radicals": {"with s-like spin": {"all_electron_a_in_HSE06_MHz": -299, "VASP's_error_percent": {"HSE06": 2, "r²SCAN": 3, "PBEsol": 3}}, "VASP's_error_in_b_in_HSE06_percent": -3}}, "¹⁷O": {"I": "5/2", "γ/2π_MHz/T": -5.774, "Q_barn": -0.0256, "natural_abundance_percent": 0.038, "tests_on_radicals": {"with s-like spin": {"all_electron_a_in_HSE06_MHz": -275, "VASP's_error_percent": {"HSE06": 3, "r²SCAN": 15, "PBEsol": 6}}, "with pure p spin": {"all_electron_a_in_HSE06_MHz": -58.8, "VASP's_error_percent": {"HSE06": 5, "r²SCAN": 69, "PBEsol": 19}}, "VASP's_error_in_b_in_HSE06_percent": 2}}, "¹⁷⁷Hf": {"I": "7/2", "γ/2π_MHz/T": 1.728, "Q_barn": 3.37, "natural_abundance_percent": 18.6, "tests_on_radicals": {"with pure d spin": "none", "with s-like spin": {"all_electron_a_in_HSE06_MHz": 511, "VASP's_error_percent": {"HSE06": 10, "r²SCAN": 10, "PBEsol": 12}}, "VASP's_error_in_b_in_HSE06_percent": -7}}}, "about_the_shells": "No symmetry was imposed on the runs. The approximate point group has those of the crystal's operations that keep the nearby atoms within 0.07 Å (0.2 Å in a flexible network, if its bonds match), and the main spins and their couplings within 15%, in HSE06 or on a mesh if one was run. Spins and tensors are averaged over it, since the supercell and its k-point often have less symmetry than the defect. Where they split like nuclei by more than that, the group found is too low. A shell is the nuclei of one element that lie about as far from the defect's middle and whose principal values match within about 5% of the largest, by symmetry or by chance. Its values are their mean, and its place, neighbours and axis are those of one of them. Only the defect's own atoms, those with the most spin and the most strongly coupled are given, and none that lies nearly as close to the defect's image in the next cell. The values are for one frozen structure, whose spin can be gathered on fewer atoms than ESR finds. A real centre that hops or tunnels between like distortions shows their average, and one on another of the host's sites may differ.", "approximate_point_group": "C1", "shells": [{"nucleus": "¹³C", "count": 1, "role": "the defect's own and the one with the most spin in HSE06", "place_Å": "0.36 -0.34 1.38", "neighbours": "1 O at 1.47 Å and 2 Hf at 2.14 to 2.22 Å", "spin_on_each_atom": {"HSE06": 0.718, "DD-PBE0": 0.714, "r²SCAN": 0.712, "PBEsol": 0.655}, "spin_in_its_sphere_in_HSE06": {"s": 0.023, "p": 0.345}, "isotropic_a_MHz": {"HSE06": 80.8, "DD-PBE0": 78.9, "r²SCAN": 150, "PBEsol": 62.2}, "core's_part_of_a_in_HSE06_MHz": -72.5, "axial_b_MHz": {"HSE06": 64.1, "DD-PBE0": 63.9, "r²SCAN": 66.0, "PBEsol": 57.9}, "principal_values_in_HSE06_MHz": [209, 19.8, 13.4], "axis_of_b_in_HSE06": "-0.62 0.76 0.19"}, {"nucleus": "⁴³Ca", "count": 1, "role": "the defect's own", "place_Å": "-0.36 0.34 -1.38", "from_the_nearest_atom_with_the_most_spin_Å": 2.93, "neighbours": "6 O at 2.20 to 2.41 Å", "spin_on_each_atom": {"HSE06": 0.0, "DD-PBE0": 0.0, "r²SCAN": -0.001, "PBEsol": 0.001}, "isotropic_a_MHz": {"HSE06": 0.76, "DD-PBE0": 0.73, "r²SCAN": 1.02, "PBEsol": 0.54}, "axial_b_MHz": {"HSE06": -0.07, "DD-PBE0": -0.07, "r²SCAN": -0.06, "PBEsol": -0.07}, "principal_values_in_HSE06_MHz": [0.86, 0.81, 0.61], "axis_of_b_in_HSE06": "0.06 0.24 0.97", "quadrupole_coupling_eQVzz/h_MHz": {"HSE06": -3.91, "DD-PBE0": -3.9, "r²SCAN": -3.93, "PBEsol": -3.76}, "η_in_HSE06": 0.35}, {"nucleus": "¹⁷O", "count": 1, "place_Å": "0.20 -0.90 2.72", "from_the_nearest_atom_with_the_most_spin_Å": 1.47, "neighbours": "1 C at 1.47 Å and 3 Hf at 2.19 to 2.23 Å", "spin_on_each_atom": {"HSE06": 0.069, "DD-PBE0": 0.069, "r²SCAN": 0.071, "PBEsol": 0.073}, "spin_in_its_sphere_in_HSE06": {"s": 0.001, "p": 0.041}, "isotropic_a_MHz": {"HSE06": -10.1, "DD-PBE0": -9.68, "r²SCAN": -21.0, "PBEsol": -5.03}, "core's_part_of_a_in_HSE06_MHz": 7.84, "axial_b_MHz": {"HSE06": -11.3, "DD-PBE0": -11.3, "r²SCAN": -10.7, "PBEsol": -11.6}, "principal_values_in_HSE06_MHz": [-32.6, 2.09, 0.2], "axis_of_b_in_HSE06": "-0.57 0.81 0.13", "quadrupole_coupling_eQVzz/h_MHz": {"HSE06": -7.04, "DD-PBE0": -7.03, "r²SCAN": -7.13, "PBEsol": -6.64}, "η_in_HSE06": 0.42}, {"nucleus": "¹⁷⁷Hf", "count": 1, "place_Å": "1.75 -2.32 3.33", "from_the_nearest_atom_with_the_most_spin_Å": 3.11, "neighbours": "7 O at 2.04 to 2.23 Å", "spin_on_each_atom": {"HSE06": 0.01, "DD-PBE0": 0.01, "r²SCAN": 0.011, "PBEsol": 0.012}, "spin_in_its_sphere_in_HSE06": {"s": 0.001, "p": 0.001, "d": 0.008}, "isotropic_a_MHz": {"HSE06": 24.8, "DD-PBE0": 25.2, "r²SCAN": 25.1, "PBEsol": 28.0}, "axial_b_MHz": {"HSE06": 1.72, "DD-PBE0": 1.75, "r²SCAN": 1.62, "PBEsol": 2.01}, "principal_values_in_HSE06_MHz": [28.3, 23.4, 22.9], "axis_of_b_in_HSE06": "0.70 -0.68 0.21"}, {"nucleus": "¹⁷⁷Hf", "count": 1, "place_Å": "2.20 0.78 0.85", "from_the_nearest_atom_with_the_most_spin_Å": 2.22, "neighbours": "6 O at 2.03 to 2.28 Å and 1 C at 2.22 Å", "spin_on_each_atom": {"HSE06": 0.014, "DD-PBE0": 0.015, "r²SCAN": 0.012, "PBEsol": 0.021}, "spin_in_its_sphere_in_HSE06": {"d": 0.008}, "isotropic_a_MHz": {"HSE06": -20.0, "DD-PBE0": -19.4, "r²SCAN": -26.0, "PBEsol": -14.6}, "axial_b_MHz": {"HSE06": 1.36, "DD-PBE0": 1.37, "r²SCAN": 1.22, "PBEsol": 1.45}, "principal_values_in_HSE06_MHz": [-22.0, -20.7, -17.3], "axis_of_b_in_HSE06": "0.22 0.90 0.38"}, {"nucleus": "¹⁷O", "count": 1, "place_Å": "1.00 2.34 1.48", "from_the_nearest_atom_with_the_most_spin_Å": 2.76, "neighbours": "3 Hf at 2.05 to 2.09 Å", "spin_on_each_atom": {"HSE06": 0.029, "DD-PBE0": 0.03, "r²SCAN": 0.031, "PBEsol": 0.034}, "spin_in_its_sphere_in_HSE06": {"s": 0.002, "p": 0.021}, "isotropic_a_MHz": {"HSE06": -12.5, "DD-PBE0": -12.3, "r²SCAN": -13.9, "PBEsol": -10.6}, "core's_part_of_a_in_HSE06_MHz": 3.56, "axial_b_MHz": {"HSE06": -4.6, "DD-PBE0": -4.65, "r²SCAN": -4.93, "PBEsol": -5.09}, "principal_values_in_HSE06_MHz": [-21.7, -7.95, -7.86], "axis_of_b_in_HSE06": "0.48 0.87 -0.10", "quadrupole_coupling_eQVzz/h_MHz": {"HSE06": -0.91, "DD-PBE0": -0.88, "r²SCAN": -0.75, "PBEsol": -0.67}, "η_in_HSE06": 0.97}, {"nucleus": "¹⁷O", "count": 1, "place_Å": "0.90 -2.99 1.49", "from_the_nearest_atom_with_the_most_spin_Å": 2.72, "neighbours": "3 Hf at 2.04 to 2.14 Å", "spin_on_each_atom": {"HSE06": 0.032, "DD-PBE0": 0.032, "r²SCAN": 0.033, "PBEsol": 0.037}, "spin_in_its_sphere_in_HSE06": {"s": 0.001, "p": 0.019}, "isotropic_a_MHz": {"HSE06": -9.64, "DD-PBE0": -9.47, "r²SCAN": -12.0, "PBEsol": -7.77}, "core's_part_of_a_in_HSE06_MHz": 3.17, "axial_b_MHz": {"HSE06": -4.14, "DD-PBE0": -4.18, "r²SCAN": -4.46, "PBEsol": -4.51}, "principal_values_in_HSE06_MHz": [-17.9, -5.69, -5.32], "axis_of_b_in_HSE06": "0.30 0.85 -0.44", "quadrupole_coupling_eQVzz/h_MHz": {"HSE06": -0.74, "DD-PBE0": -0.71, "r²SCAN": -0.59, "PBEsol": -0.55}, "η_in_HSE06": 0.99}, {"nucleus": "¹⁷O", "count": 1, "place_Å": "2.88 -0.77 2.20", "from_the_nearest_atom_with_the_most_spin_Å": 2.69, "neighbours": "4 Hf at 2.11 to 2.23 Å", "spin_on_each_atom": {"HSE06": 0.013, "DD-PBE0": 0.013, "r²SCAN": 0.014, "PBEsol": 0.014}, "spin_in_its_sphere_in_HSE06": {"s": 0.001, "p": 0.008}, "isotropic_a_MHz": {"HSE06": -6.0, "DD-PBE0": -5.88, "r²SCAN": -6.84, "PBEsol": -4.77}, "core's_part_of_a_in_HSE06_MHz": 1.3, "axial_b_MHz": {"HSE06": -1.95, "DD-PBE0": -1.96, "r²SCAN": -2.15, "PBEsol": -2.04}, "principal_values_in_HSE06_MHz": [-9.9, -4.12, -3.99], "axis_of_b_in_HSE06": "0.88 0.16 0.45", "quadrupole_coupling_eQVzz/h_MHz": {"HSE06": -0.9, "DD-PBE0": -0.9, "r²SCAN": -0.87, "PBEsol": -0.83}, "η_in_HSE06": 0.54}], "agreement_between_methods": {"about": "Each is against HSE06. The overlap is 1 − Σ|s − s′|/Σ(|s| + |s′|) over all atoms, and is 1 where their spins are the same. The counts and the mean are over the shells above that have a principal value of 5 MHz or more in HSE06, and the mean is of the changes' sizes, in the principal value whose axis lies nearest to that of HSE06's largest. DD-PBE0 has nearly HSE06's share of exact exchange in this host, so their agreement is little test.", "DD-PBE0": {"overlap_of_the_atoms'_spins": 1.0, "shells_with_the_same_sign_of_a": "7 of 7", "same_strongest_shell": true, "mean_change_in_the_largest_principal_value_percent": 1}, "r²SCAN": {"overlap_of_the_atoms'_spins": 0.99, "shells_with_the_same_sign_of_a": "7 of 7", "same_strongest_shell": true, "mean_change_in_the_largest_principal_value_percent": 19}, "PBEsol": {"overlap_of_the_atoms'_spins": 0.94, "shells_with_the_same_sign_of_a": "7 of 7", "same_strongest_shell": true, "mean_change_in_the_largest_principal_value_percent": 13}}, "host_crystal": {"space_group": "P2_1/c", "primitive_cell_Å": ["5.1136 0.0000 -0.0068", "0.0000 5.1816 0.0000", "-0.8647 0.0000 5.2237"], "supercell_matrix": [[-1, 2, -1], [1, 2, 1], [2, -1, -1]], "nearest_image_Å": 12.4}, "run_times": ["a rough start in PBEsol or PBEsol+U, an HSE06 relaxation, and the couplings in HSE06 and then in the three other methods, in VASP (144 atoms): 7,985 s on 16 vCPUs (AMD EPYC)."]}